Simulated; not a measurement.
{"formula": "KNa2PO2S2", "space_group": "C2", "property": "refractive index and optical absorption", "method": {"name": "r²SCAN by independent particles, moved to HSE06's gap, without excitons, local fields, phonons or spin–orbit coupling", "program": "dft", "known_error": "In our tests on 54 crystals with direct gaps over 1.2 eV, it missed the refractive index measured below the gap by 3% on average, while Abbe numbers were about a quarter too high, and absorption near the edge was often only half the measured."}, "notes": ["Local fields, which are strong in a molecule or a molecular ion, would lower the index most along its bonds, and can halve the birefringence.", "Coordinates of k are in the reciprocal axes of the conventional cell.", "The remaining notes are on the crystal's structure and ground state.", "The gap in r²SCAN is typically 20 to 30% too narrow, by our tests."], "values": {"refractive_index_at_long_wavelengths": 1.75, "electronic_permittivity": 3.08, "refractive_index_at_589_nm": 1.79, "refractive_index_at_589_nm_by_polarisation": {"at 5° from a": 1.72, "along b": 1.78, "nearly perpendicular to the ab plane": 1.87}, "birefringence_at_long_wavelengths": 0.135, "birefringence_at_589_nm": 0.152, "abbe_number": 32, "onset_of_direct_absorption_at_1_per_μm_eV": 5.24, "onset_above_band_gap_eV": 0.61, "onset_of_direct_absorption_at_10_per_μm_eV": 6.0, "direct_absorption_at_589_nm_per_μm": 0, "efficiency_of_an_ideal_solar_cell_0.5_μm_thick_by_direct_absorption_percent": 0.0}, "structure": {"cell": {"a": 9.637, "b": 6.057, "c": 6.29, "beta": 121.14}, "sites": [["K", "2a", 0, 0, 0], ["Na", "4c", 0.2405, 0.5529, 0.303], ["P", "2b", 0, 0.6183, 0.5], ["O", "4c", 0.1202, 0.7593, 0.4689], ["S", "4c", 0.1185, 0.4135, 0.8062]], "relaxed_in": "r²SCAN", "starting_structure": "a calculated one from the Open Quantum Materials Database"}, "ground_state": {"method": "r²SCAN", "program": "dft", "energy_above_hull_meV_per_atom": 35, "magnetic_order": "none"}, "notes_on_the_results": {"notes": ["Every transition is moved up by 0.77 eV, which makes the least direct gap 5.07 eV, as in HSE06. The band gap in HSE06 is 4.63 eV, and without phonons nothing is absorbed between the two.", "The transition across r²SCAN's least direct gap, at the zone-boundary point k = (0, 0, 0.5), is weak: its Kane energy 2|p|²/m is 0.13 eV, as a mean over polarisations. The first transition at that point whose mean Kane energy is 1 eV or more lies 1.59 eV higher.", "Some polarisation reaches 1 per μm at 5.08 eV, and at 5.55 eV all of them do, a spread of 0.47 eV. The first polarisation lies at 19° from c and the last at 14° from a, 64° apart.", "Up to 12 eV, the mean ε₂, smoothed by 0.1 eV, has peaks of 5.6 at 7.4 eV and 4.2 at 9.1 eV.", "The onsets share the error of HSE06's gap. In our tests on crystals other than halides to which it gave 4 to 6 eV, HSE06 missed 14 measured band gaps by 0.4 eV on average, nearly always too narrow, and 28 edges of absorption by as much, either way."]}, "run_times": {"this_property": ["HSE06 single point with band energies (8 atoms, 36 k-points, bands at 3 k-points): 9 s on 16 vCPUs (Intel Xeon).", "r²SCAN single point with independent-particle optics (8 atoms, 5×5×5 k-mesh, 59 bands, k·p interpolation between the k-points): 62 s on 4 vCPUs (Intel Xeon).", "r²SCAN single point with independent-particle optics (8 atoms, 5×5×5 k-mesh, 1 k-point for the optics, 17 empty bands): 27 s on 4 vCPUs (Intel Xeon).", "Together these used 8.3 vCPU-minutes."]}}